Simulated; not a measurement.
{"property": "migration barrier of a dopant or an impurity", "host": "W", "host_structure": "bcc", "guest": "Mn", "defect": "Mn on a site of W, paired with a vacancy of W", "definition": "The highest point of the lowest path that was found on which the guest can travel without end in at least one direction, counted from the defect's lowest form (a form is a relaxed local minimum). As for diffusion in equilibrium, the path needn't pass through that form, though a guest that starts there has to get out of it first. Only paths on which the vacancy stays within 4.5 Å of the guest's site count, so the path has any way that the vacancy needs round the guest as well as their exchange. It leaves out the energy to form the vacancy.", "method": "Plane-wave PAW DFT in our DFT code, on the host's r²SCAN lattice, with the supercell fixed and all atoms free. Forms were relaxed from many starts and joined by climbing-image elastic bands, in r²SCAN at 420 eV, in 128 sites with 2×2×2 k-points. In all it took 11 relaxations and 12 bands in r²SCAN. r²SCAN's barrier is from single points on the deciding structures, at 520 eV with 4×4×4 k-points. The moments were free, from one start in which none was reversed. There is no zero-point, thermal, spin–orbit or added dispersion term.", "known_errors": "r²SCAN missed 10 measured activation energies of solutes in Cu and Al by 0.23 eV on average (at worst 0.56 too low). No other host was checked. The search can miss a lower form or path. A second one, with other random starts and twice the effort, moved 3 of 97 barriers by over 0.1 eV. VASP, on the same structures, came within 0.02 eV of 18 r²SCAN barriers of closed-shell defects in hosts with a gap, on average, and 0.11 at worst.", "migration_barrier_eV": {"r2SCAN": 1.95}, "r2SCAN_barrier_is_for_travel": "in all three dimensions", "highest_hop_in_which_the_guest_moves": {"top_over_the_lowest_form_eV": {"r2SCAN": 1.02}, "top_over_its_own_lower_end_in_r2SCAN_as_relaxed_eV": 0.92}, "diffusion_by_thermal_vacancies": {"about": "The activation energy is the formation energy, less the binding (positive if they attract), plus the migration barrier, all in r²SCAN.", "r2SCAN_vacancy_formation_eV": 3.67, "r2SCAN_binding_of_the_lowest_pair_eV": 0.15, "r2SCAN_activation_energy_eV": 5.47}, "directions": {"about": "These are r²SCAN's as relaxed, and those by extent count from form A. Directions and planes are in the conventional cell, and stand for their equivalents, which together may span more dimensions than one path does. All but the lowest had a lighter search, and so are upper bounds.", "r2SCAN_barriers_by_extent_of_travel_eV": {"in all three dimensions": 1.74}}, "path": {"about": "Structures and energies here are r²SCAN's as relaxed, before the final single points, and energies count from form A. A letter stands for all of a form's copies by symmetry, and a hop may be taken either way. Up to five of the lowest forms are listed, with those on the path. Other atoms than those named may lie well off their sites.", "forms": {"A": {"r2SCAN_energy_eV": 0.0, "is": "Mn on a site of W, with a site of W empty 2.7 Å from its own. Nearest to the guest are 7 W at 2.72 to 2.85 Å and 6 W at 3.06 to 3.21 Å."}, "B": {"r2SCAN_energy_eV": 0.21, "is": "Mn on a site of W, with a site of W empty 4.5 Å from its own. Nearest to the guest are 8 W at 2.74 to 2.75 Å and 6 W at 3.13 to 3.15 Å."}, "C": {"r2SCAN_energy_eV": 0.32, "is": "Mn on a site of W, with a site of W empty 3.2 Å from its own. Nearest to the guest are 8 W at 2.71 to 2.76 Å and 5 W at 3.14 to 3.18 Å."}}, "hops": [{"hop": 1, "between": ["A", "C"], "largest_moves": "W by 2.7 Å", "r2SCAN_energies_along_it_eV": [0.0, 0.4, 1.48, 1.74, 1.67, 1.45, 0.69, 0.32], "is_the_highest": true}, {"hop": 2, "between": ["A", "A"], "largest_moves": "Mn by 2.5 Å", "r2SCAN_energies_along_it_eV": [0.0, 0.26, 0.76, 0.92, 0.74, 0.29, 0.0]}], "a_sequence_of_hops_that_repeats": [1, 1, 2], "at_the_highest_saddle": "Nearest to the guest are 8 W at 2.65 to 2.80 Å and 5 W at 3.09 to 3.17 Å."}, "r2SCAN_as_relaxed_by_sites_in_the_supercell_eV": {"128": 1.74}, "structures": {"about": "The cells are the host's r²SCAN ones. The atoms are those within 4.5 Å of the guest, in Å from it, as r²SCAN relaxed them. The saddle needn't lie beside the lowest form.", "space_group": "Im-3m (229)", "conventional_cell_ang": [[3.169, 0.0, 0.0], [0.0, 3.169, 0.0], [0.0, 0.0, 3.169]], "supercell_ang": [[0.0, 12.676, 0.0], [12.676, 0.0, 0.0], [0.0, 0.0, -12.676]], "lowest_form": ["Mn 0.00 0.00 0.00", "W -1.65 1.53 -1.53", "W 1.53 1.53 1.65", "W 1.53 -1.65 -1.53", "W -1.64 1.52 1.64", "W -1.64 -1.64 -1.52", "W 1.52 -1.64 1.64", "W -1.64 -1.65 1.65", "W -0.05 -0.05 -3.06", "W -0.05 3.06 0.05", "W 3.06 -0.05 0.05", "W -3.20 -0.07 0.07", "W -0.07 -0.07 3.21", "W -0.07 -3.21 0.07", "W -0.05 3.08 -3.08", "W 3.08 3.08 0.05", "W 3.08 -0.05 -3.08", "W -3.24 3.10 0.06", "W -0.06 3.10 3.24", "W -3.24 -0.06 -3.10", "W 3.10 -0.06 3.24", "W -0.06 -3.24 -3.10", "W 3.10 -3.24 0.06"], "highest_saddle": ["Mn 0.00 0.00 0.00", "W 0.63 2.49 -0.63", "W 1.57 -1.53 -1.57", "W -1.59 -1.54 -1.57", "W 1.57 -1.54 1.59", "W -1.55 1.63 1.55", "W -1.60 -1.55 1.60", "W 1.60 1.60 1.65", "W -1.65 1.60 -1.60", "W 0.01 0.09 -3.08", "W 3.08 0.09 -0.01", "W -0.01 -3.11 0.01", "W -3.17 0.03 0.02", "W -0.02 0.03 3.17", "W -0.01 -3.11 -3.15", "W 3.15 -3.11 0.01", "W 3.14 0.06 -3.14", "W -3.18 -3.13 0.01", "W -0.01 -3.13 3.18", "W -3.17 0.05 3.17", "W -3.19 0.04 -3.16", "W 3.16 0.04 3.19", "W -3.15 3.21 0.01", "W -0.01 3.21 3.15"]}, "warnings_in_any_run_including_those_set_aside": {"cutoff_below_recommended": "The cutoff of 420 eV is below the recommended 500 eV."}, "run_times": ["a stretch of the search, which is many r²SCAN relaxations and elastic bands, in our DFT code, 3 runs (127 atoms): 4,125 to 6,786 s each on 32 vCPUs (AMD EPYC, Intel Xeon).", "r²SCAN single point, at the higher cutoff and on the finer mesh, in our DFT code, 10 runs (127 atoms): 336 to 1,952 s each on 32 vCPUs (AMD EPYC, Intel Xeon).", "r²SCAN relaxation and single point of a cell without the pair, in our DFT code, 2 runs (127 to 128 atoms): 449 to 454 s each on 16 vCPUs (AMD EPYC).", "r²SCAN relaxation and single point of a cell without the pair, in our DFT code, 4 runs (127 to 128 atoms): 523 to 1,905 s each on 32 vCPUs (AMD EPYC, Intel Xeon)."]}